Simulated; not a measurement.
{"formula": "Ca3Pd8Sb", "space_group": "R3m", "property": "Bader charges", "method": {"name": "r²SCAN, with Bader's analysis of the density", "program": "our DFT code", "known_error": "In our tests on over 100 crystals, our DFT code's and VASP's mean charges of an element differed by 0.01 e in the median, and by about 0.3 e at most, in perchlorates, where our DFT code's match a calculation with all the electrons."}, "notes": ["Sites are numbered by element in the order of the structure's list, and are given only where an element's atoms differ by 0.05 e or more.", "A Bader charge is not an oxidation state: in a salt it's usually smaller, and in an alloy it also counts how the atoms share the space.", "Our own script averages the atoms' charges, and gives any maximum of the density on a bond between two like atoms of a non-metal or metalloid to those atoms.", "Electrons between the atoms, as in an electride, count as an atom's unless the density has a maximum there.", "The values leave out spin–orbit coupling."], "structure": {"cell": {"a": 5.431, "c": 26.477}, "sites": [["Ca", "3a", 0, 0, 0], ["Ca", "3a", 0, 0, 0.1307], ["Ca", "3a", 0, 0, 0.5176], ["Pd", "3a", 0, 0, 0.3159], ["Pd", "3a", 0, 0, 0.8172], ["Pd", "9b", 0.1651, 0.8349, 0.4018], ["Pd", "9b", 0.1665, 0.8335, 0.8997], ["Sb", "3a", 0, 0, 0.6493]], "relaxed_in": "r²SCAN", "starting_structure": "a calculated one from the Alexandria database"}, "values": {"mean_charges_e": {"Ca": 1.39, "Pd": -0.52, "Sb": 0.01}, "charges_of_unlike_sites_e": {"Pd1": -0.36, "Pd2": -0.59, "Pd3": -0.57, "Pd4": -0.51}, "mean_basin_volumes_Å3": {"Ca": 13.3, "Pd": 20.1, "Sb": 24.9}}, "ground_state": {"method": "r²SCAN", "program": "our DFT code", "energy_above_hull_meV_per_atom": 92, "magnetic_order": "none"}, "run_times": {"this_property": ["Our DFT code, r²SCAN single point with Bader charges (12 atoms, 500 k-points): 60 s on 4 vCPUs (Intel Xeon)."]}}